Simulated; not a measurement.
{"formula": "Sn3SbTe2", "space_group": "Immm", "property": "electric field gradients and quadrupole couplings", "method": {"name": "r²SCAN+rVV10", "program": "dft", "known_error": "In our tests on 74 crystals, 83 quadrupole couplings of various elements lay typically 10% from the measured ones, and within 25% four times in five, though small ones can be far off."}, "notes": ["The gradients are for atoms at rest. Vzz is the tensor's principal value of largest size. A coupling is the size of eQVzz/h, for the isotope's tabulated quadrupole moment Q (Stone, IAEA, INDC(NDS)-0833, 2021). A site's number counts its element's sites in the structure's order.", "Spin–orbit coupling is left out, which can move the gradients at and beside Sn, Sb and Te. In our tests it moved some heavy elements' by next to nothing, and Bi's in Bi₂Se₃ by over half."], "caution": "Some of these results are doubtful; see the notes after them.", "values": {"sites": {"Sn1": {"Vzz_1e21_V_per_m2": -10.3, "asymmetry": 0.03}, "Sn2": {"Vzz_1e21_V_per_m2": 4.18, "asymmetry": 0.6}, "Sb": {"Vzz_1e21_V_per_m2": 7.8, "asymmetry": 0.09, "Vzz_axis": "along b (towards a neighbouring Sn)", "isotope": "121Sb", "quadrupole_coupling_size_MHz": 102, "highest_NQR_line_MHz": 30.7}, "Te": {"Vzz_1e21_V_per_m2": 4.41, "asymmetry": 0.49}}}, "structure": {"cell": {"a": 4.409, "b": 6.19, "c": 13.308}, "sites": [["Sn", "2a", 0, 0, 0], ["Sn", "4i", 0, 0, 0.3424], ["Sb", "2d", 0.5, 0, 0.5], ["Te", "4j", 0.5, 0, 0.1672]], "relaxed_in": "r²SCAN+rVV10", "starting_structure": "a calculated one from the Alexandria database"}, "ground_state": {"method": "r²SCAN+rVV10", "program": "dft", "energy_above_hull_meV_per_atom": 23, "magnetic_order": "none"}, "notes_on_the_results": {"notes": ["By Löwdin's projections, Sb's p orbital along the axis of Vzz holds 1.11 electrons, and the two across it 1.16 each on average. These counts move charge from anions to cations, so they compare only between sites with like neighbours, and to about 0.03 electron. In our tests an imbalance of under 0.2 electron followed the gradient poorly.", "At Sn1, Sn2 and Te, a coarser mesh of k-points may change the gradient by up to a quarter, or by 0.04 × 10²¹ V/m² where it is small."]}, "run_times": {"this_property": ["r²SCAN+rVV10 single point with electric field gradients, 2 runs (6 atoms): 14 s (2,560 k-points) and 21 s (1,125 k-points) on 16 vCPUs.", "r²SCAN+rVV10 single point (6 atoms, 480 k-points): 59 s on 4 vCPUs (Intel Xeon).", "Together these used 13 vCPU-minutes."]}}